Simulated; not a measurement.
{"formula": "Ba2InSbSe5", "space_group": "Cmc2_1", "property": "point defect", "of": {"defect": "Sn on In's site"}, "method": {"name": "HSE06 supercell at one k-point, with the atoms held where r²SCAN+rVV10 left them after a search in PBEsol, and corrected for its size", "program": "VASP 6.6.1, with our DFT code for the band gap and the permittivities, and pydefect 0.10.1 for the correction"}, "notes": ["Only the nearest neighbours are listed, so longer bonds may be left out.", "The remaining notes are on the crystal's structure and ground state.", "Without spin–orbit coupling, a narrow gap in r²SCAN+rVV10 of a compound of Sb, Te, Hg or Tl can be too wide as well as too narrow."], "caution": "Some of these results are doubtful; see the notes after them.", "values": {"host_band_gap_eV": 1.48, "stable_charges": [1, -1], "further_charges_may_be_stable": true, "transition_levels": [{"charges": "+1/-1", "above_valence_band_eV": 1.17, "below_conduction_band_eV": 0.31}]}, "structure": {"cell": {"a": 4.304, "b": 19.022, "c": 13.157}, "sites": [["Ba", "4a", 0, 0.1134, 0], ["Ba", "4a", 0, 0.1297, 0.3788], ["In", "4a", 0, 0.4393, 0.2418], ["Sb", "4a", 0, 0.218, 0.6658], ["Se", "4a", 0, 0.0439, 0.6306], ["Se", "4a", 0, 0.2836, 0.0252], ["Se", "4a", 0, 0.3104, 0.3213], ["Se", "4a", 0, 0.3545, 0.687], ["Se", "4a", 0, 0.4963, 0.9121]], "relaxed_in": "r²SCAN+rVV10", "starting_structure": "a measured one from the Crystallography Open Database"}, "ground_state": {"method": "r²SCAN+rVV10", "program": "our DFT code", "energy_above_hull_meV_per_atom": 0, "magnetic_order": "none"}, "notes_on_the_results": {"notes": ["By its imaginary polar vibration the perfect crystal would distort at 0 K, and these numbers are for the undistorted form.", "Charges from +1 to −1 were calculated, in a supercell of 54 atoms whose images lie 11.5 Å apart. There, at one mean-value k-point, away from Γ, VASP relaxed eleven defect structures with PBEsol, and then, with r²SCAN+rVV10, the best at each charge that the defect held. A relaxation stops, often at its first step in the second functional, once it is predicted to gain under 4 meV more in the first or 8 meV in the second, and that gain is counted. One that runs out of steps may have up to 50 meV left. The size correction (after Kumagai and Oba) uses a static permittivity taken as 15 to over 200 by axis. In our DFT code's perturbation theory with r²SCAN a polar vibration is imaginary, at 38i cm⁻¹, so the crystal has no static permittivity of its own, and that vibration is taken as real and very soft.", "VASP then ran HSE06 on three of the defect's structures and on the perfect cell, with the atoms held. Those are the states that were stable in r²SCAN or might become so, and the hybrid hasn't tested any other charge. The valence-band top is the perfect cell's highest level, moved by r²SCAN's step from its k-point to the true top, and the gap of 1.5 eV is HSE06's by our DFT code. These values leave out spin–orbit coupling, which narrows the ground state's gap by 0.03 eV.", "As the Fermi level rises through the gap, the defect's charge goes from +1 to −1. (+1/−1) lies 1.17 eV above the valence-band top and 0.31 eV below the conduction-band bottom. It takes more than one electron at once, but there the charge 0 lies 0.05 eV higher, so near that a negative U isn't shown.", "Counting from the valence-band top, the study from r²SCAN+rVV10's energies, in the same gap, has (+1/−1) at 1.08 eV.", "At a charge of +1, it has 4 Se at 2.52 to 2.60 Å, where In had 4 Se at 2.55 to 2.66 Å. At a charge of −1, it has 4 Se at 2.72 to 2.89 Å, where In had 4 Se at 2.55 to 2.66 Å, and lies 0.4 Å off the site."], "on_the_method": {"known_error": "Twenty donors' levels were 0.13 eV from measured ones on average, but the eight deeper than 0.1 eV were 0.3 off and the worst 1.2."}}, "run_times": {"this_property": ["Our DFT code, r²SCAN single point, 2 runs (18 atoms): 50 s (20 k-points) and 2.4 min (80 k-points) on 4 vCPUs (Intel Xeon).", "Our DFT code, r²SCAN single point with band energies, 2 runs (18 atoms, 20 k-points): 12 s (bands at 21 k-points) and 18 s (bands at 49 k-points) on 16 vCPUs (AMD EPYC).", "Our DFT code, r²SCAN single point with band energies (18 atoms, 20 k-points, bands at 17 k-points): 2.0 min on 4 vCPUs (Intel Xeon).", "Our DFT code, HSE06 single point with band energies (18 atoms, 40 k-points, bands at 2 k-points): 6.8 min on 32 vCPUs (AMD EPYC).", "Our DFT code, r²SCAN single point with band energies (18 atoms, 60 k-points, bands at 4 k-points): 43 s on 4 vCPUs (AMD EPYC).", "Our DFT code, r²SCAN DFPT Γ-point phonons, permittivity and Born charges with their ground state (18 atoms, 40 k-points, further k-points of its own for the field's response): 3.2 min on 16 vCPUs (AMD EPYC).", "Our DFT code, r²SCAN DFPT Γ-point phonons with their ground state (18 atoms, 120 k-points): 3.2 min on 16 vCPUs (AMD EPYC).", "pydefect, finite-size charge corrections, 12 runs: 3 to 4 s each on 4 vCPUs, summing to 38 s.", "Its runs, timed or not, include those on the perfect crystal, and the semilocal search for the defect's structures."]}}